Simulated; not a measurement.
{"material": "amorphous SiO₂/largely crystalline HfO₂ with an oxide layer of 75% Y and 25% Ti", "family": "dipole layers between amorphous silica and largely crystalline hafnia", "design": {"dopant": "Ti", "codopant": "Y", "share": 75}, "added_cations_1e14_per_cm2": {"Ti": 1.81, "Y": 5.44}, "method": "Learned potentials made this structure. NEP89 quenched the two films, and PET-MAD relaxed them, and then, with every mass set to 25 u, melted the middle of the stack at 5000 K, held it at 3200 K for 4.5 ps, cooled it to 1400 K in 9 ps and then to 100 K, and relaxed it. r²SCAN at 500 eV (PAW, Γ point, dipole correction) then relaxed it for up to 12 steps, towards 0.12 eV/Å. Atoms tagged 0 stayed where the potentials put them, and those tagged 2 moved as one body. The undoped stacks' and crystalline oxides' values were calculated beforehand in the DFT code, with the same PAW files. A threshold shift is the vacuum step of a blank, which is the same stack with a layer of HfO₂, less this stack's.", "check_against_measurements": "This method missed its check: for six elements, differences between mean shifts were 0.32 V off, where 0.25 was allowed and predicting no change gives 0.44. That supports a large change's direction, and not its size. The other quantities are unchecked. Measured with Ti alone, in other stacks: about +0.25 V for 1 nm of its oxide (Maeng et al., Applied Physics Letters 96, 082905, 2010). Measured with Y alone, in other stacks: −0.14 V for 0.1 nm of its oxide, and −0.22 V for 0.7 nm (Zheng et al., IEEE Transactions on Electron Devices, 2022).", "limits": "There is no silicon channel, gate metal or fixed charge, and the layer was put at the interface by hand. The potentials have no explicit long-range electrostatics. PET-MAD's energies favour large dipoles more than r²SCAN's do, so it probably exaggerates differences between layers. The slab's free faces can set its gap. The melt's height is fixed by an assumed volume for each oxide, which the added thickness mostly repeats.", "note": "This is one small glass. Its step scatters from glass to glass by 0.6 to 1.2 V, depending on the layer, so only the mean of many is a prediction. A state's shares are as the DFT code divides it among the atoms, and another division would give other shares.", "zero_of_the_shifts": "The blank only adds HfO₂ to HfO₂, which should shift nothing, yet its vacuum step lies 0.26 ± 0.05 V from that of the stack with no layer, for an unknown cause. So the zero of these shifts is unsure by about that much, and those from the blank were mostly more negative than the measured ones. This layer's mean shift is negative from the blank and positive from the stack with no layer, so the calculation doesn't show which way it moves a threshold.", "threshold_shift_of_all_cells_V": {"mean": -0.217, "standard_error": 0.07, "cells": 128, "mean_from_the_stack_with_no_layer": 0.047}, "r2SCAN": {"vacuum_step_hafnia_less_silica_eV": -1.536, "slab_gap_eV": 3.692, "highest_filled_state_shares": {"Si": 0.0, "O": 0.95, "Hf": 0.04, "Y": 0.0, "Ti": 0.0}, "lowest_empty_state_shares": {"Si": 0.01, "O": 0.21, "Hf": 0.01, "Y": 0.02, "Ti": 0.75}, "threshold_shift_V": -0.485, "largest_force_left_eV_per_angstrom": 0.116, "dopants": {"Ti": {"effective_coordination_number": 3.94, "oxygen_bond_angstrom": 1.845, "share_of_its_oxygens_on_Si": 0.33, "share_of_its_oxygens_on_Hf": 0.44}, "Y": {"effective_coordination_number": 5.49, "oxygen_bond_angstrom": 2.261, "share_of_its_oxygens_on_Si": 0.27, "share_of_its_oxygens_on_Hf": 0.65}}, "Si_O_Si_bridges": 43, "oxygens_on_one_Si": 10, "O_O_bonds": 0}, "structure_from_the_learned_potentials": {"cell_angstrom": [10.5, 10.5, 29.0], "elements": "Si O O Si O O Si O O O O O O O O O O O Si Si O Si O O O O Si Si O O Si O O Si Si O Si O Si Si O O O O Si Si O O O O O O O Si Si O O O Si Si Si O O Si O O O Si O O O Si O Hf Hf O Hf O O O Hf O O Hf O O O O O O Hf Hf Hf O O O O Hf O Hf Hf O O Hf Hf O O Hf O Hf Hf O Hf O Hf O Hf O O O O O Hf O O Hf O O O Hf O O O O O O O O O O O Hf O Hf Y Ti O O O O Y O O O O O Y Y O O O Y Ti O Y", "tags": "110110010111001001101111011001000100010100000111100100100011011010001010111222122112212221121211222211121221122221121111221122121121211221221112111111111111111111111", "positions_angstrom": [[1.838, 2.756, 14.062], [3.435, 6.93, 9.626], [6.627, 9.704, 5.36], [10.006, 2.182, 12.276], [6.34, 1.937, 13.482], [6.718, 4.893, 7.554], [4.509, 2.993, 8.267], [5.902, 2.854, 9.046], [7.6, 8.615, 7.651], [9.513, 3.558, 13.023], [0.707, 1.709, 13.34], [8.731, 1.169, 12.439], [5.556, 5.339, 5.216], [1.045, 4.351, 5.877], [4.035, 9.697, 9.744], [8.348, 3.036, 8.217], [1.243, 9.675, 5.491], [7.287, 4.58, 10.245], [9.228, 5.158, 13.24], [0.204, 8.68, 6.267], [6.536, 7.301, 12.282], [5.983, 8.66, 11.675], [2.01, 4.01, 13.084], [1.7, 8.902, 10.27], [4.457, 6.346, 7.336], [6.505, 9.948, 12.593], [3.288, 8.392, 10.372], [7.862, 9.688, 6.436], [9.864, 2.401, 6.18], [9.852, 4.659, 9.577], [4.021, 10.445, 8.376], [7.293, 3.114, 5.768], [2.915, 6.08, 5.243], [0.572, 3.624, 9.745], [3.371, 5.82, 8.399], [4.822, 3.277, 6.687], [7.117, 3.914, 8.797], [9.299, 9.195, 9.829], [1.555, 5.878, 6.133], [9.367, 6.06, 10.192], [3.652, 4.265, 8.816], [3.831, 10.454, 5.256], [1.917, 5.953, 7.714], [3.85, 1.557, 8.466], [6.113, 4.17, 6.215], [2.615, 4.93, 11.866], [8.147, 6.869, 9.497], [9.125, 5.9, 11.808], [6.642, 8.929, 10.182], [1.891, 1.73, 6.109], [5.171, 9.845, 7.395], [1.77, 4.378, 10.556], [8.015, 0.734, 6.925], [0.844, 2.901, 6.613], [7.368, 0.667, 13.268], [9.223, 9.119, 5.758], [2.683, 10.059, 7.541], [0.941, 3.118, 8.227], [0.292, 8.552, 9.466], [7.904, 8.465, 9.267], [2.395, 0.167, 6.054], [4.313, 8.41, 11.676], [7.867, 0.272, 14.768], [8.362, 2.306, 6.746], [10.077, 0.125, 16.446], [4.749, 7.971, 5.337], [0.517, 7.113, 5.875], [4.431, 6.442, 5.722], [0.157, 6.999, 9.891], [0.293, 8.938, 7.874], [0.048, 2.413, 10.772], [5.069, 9.499, 5.796], [2.336, 9.058, 17.472], [6.448, 2.022, 19.595], [9.122, 7.29, 18.42], [3.713, 9.081, 21.964], [4.831, 7.332, 22.253], [6.196, 0.329, 23.725], [5.084, 7.338, 20.06], [3.712, 5.586, 21.965], [4.828, 0.331, 22.25], [7.532, 3.822, 19.801], [5.234, 8.97, 17.895], [7.494, 9.075, 23.354], [3.713, 2.083, 21.963], [2.327, 7.322, 19.69], [8.964, 5.578, 21.965], [6.24, 2.075, 21.767], [8.638, 0.325, 23.776], [9.004, 4.053, 16.271], [9.142, 0.342, 18.459], [2.246, 9.079, 23.358], [1.22, 5.53, 19.704], [3.389, 3.833, 23.777], [5.03, 5.439, 18.124], [5.064, 3.825, 20.156], [8.638, 3.824, 23.775], [4.828, 3.834, 22.251], [8.643, 7.327, 23.782], [7.491, 2.074, 23.351], [5.189, 2.182, 15.074], [7.887, 9.125, 17.855], [7.889, 1.967, 17.958], [2.243, 2.082, 23.353], [1.319, 9.07, 19.723], [0.947, 3.832, 23.727], [8.965, 9.075, 21.964], [1.258, 2.082, 19.603], [2.341, 0.264, 19.683], [10.082, 7.327, 22.256], [10.078, 3.826, 22.252], [0.994, 9.07, 21.774], [7.494, 5.576, 23.354], [10.337, 2.165, 18.09], [6.41, 9.058, 19.601], [3.395, 7.334, 23.784], [8.977, 3.768, 18.419], [2.578, 2.243, 18.013], [5.113, 0.309, 19.994], [5.942, 3.968, 15.699], [6.242, 9.073, 21.77], [6.201, 7.327, 23.727], [3.781, 3.81, 18.55], [2.375, 3.831, 20.029], [6.197, 3.83, 23.725], [2.243, 5.582, 23.357], [10.343, 0.41, 20.104], [0.99, 2.075, 21.769], [6.631, 6.959, 15.793], [0.663, 8.962, 16.302], [6.241, 5.577, 21.769], [1.009, 3.182, 15.39], [0.991, 5.576, 21.771], [10.319, 3.782, 20.102], [10.403, 5.867, 14.104], [3.389, 0.333, 23.775], [8.963, 2.074, 21.961], [10.308, 7.236, 20.124], [0.952, 7.326, 23.732], [0.948, 0.331, 23.726], [7.618, 0.265, 19.83], [6.38, 5.606, 19.613], [7.584, 7.336, 19.756], [10.079, 0.326, 22.252], [9.596, 2.021, 15.562], [7.205, 5.279, 15.906], [5.145, 2.296, 18.066], [10.345, 9.036, 18.375], [10.044, 7.332, 16.503], [5.182, 0.447, 15.969], [6.294, 5.257, 12.016], [7.772, 5.188, 13.959], [2.372, 5.308, 17.894], [10.262, 5.476, 18.272], [4.207, 4.818, 11.831], [7.741, 5.579, 17.881], [6.644, 9.214, 16.062], [3.772, 7.235, 18.072], [0.962, 8.776, 14.301], [2.174, 6.625, 15.331], [2.132, 6.46, 12.265], [3.885, 0.396, 18.025], [1.382, 7.084, 13.834], [3.302, 2.202, 14.463], [0.668, 5.252, 16.252]]}, "structure_after_r2SCAN": {"cell_angstrom": [10.5, 10.5, 29.0], "elements": "Si O O Si O O Si O O O O O O O O O O O Si Si O Si O O O O Si Si O O Si O O Si Si O Si O Si Si O O O O Si Si O O O O O O O Si Si O O O Si Si Si O O Si O O O Si O O O Si O Hf Hf O Hf O O O Hf O O Hf O O O O O O Hf Hf Hf O O O O Hf O Hf Hf O O Hf Hf O O Hf O Hf Hf O Hf O Hf O Hf O O O O O Hf O O Hf O O O Hf O O O O O O O O O O O Hf O Hf Y Ti O O O O Y O O O O O Y Y O O O Y Ti O Y", "tags": "110110010111001001101111011001000100010100000111100100100011011010001010111222122112212221121211222211121221122221121111221122121121211221221112111111111111111111111", "positions_angstrom": [[1.717, 2.342, 13.926], [3.418, 6.919, 9.614], [6.627, 9.704, 5.36], [9.881, 1.908, 12.042], [6.078, 1.591, 13.327], [6.718, 4.893, 7.554], [4.509, 2.993, 8.267], [5.901, 2.855, 9.043], [7.6, 8.615, 7.651], [9.493, 3.388, 12.569], [0.615, 1.419, 13.044], [8.579, 0.965, 12.384], [5.556, 5.339, 5.216], [1.045, 4.351, 5.877], [4.008, 9.682, 9.741], [8.348, 3.036, 8.217], [1.243, 9.675, 5.491], [7.299, 4.55, 10.247], [9.171, 4.923, 12.956], [0.204, 8.68, 6.267], [6.303, 6.986, 12.235], [5.882, 8.383, 11.616], [2.021, 3.738, 13.187], [1.654, 8.863, 10.27], [4.457, 6.346, 7.336], [6.472, 9.598, 12.559], [3.238, 8.377, 10.34], [7.862, 9.688, 6.436], [9.864, 2.401, 6.18], [9.859, 4.538, 9.653], [4.021, 10.445, 8.376], [7.293, 3.114, 5.768], [2.915, 6.08, 5.243], [0.484, 3.404, 9.74], [3.371, 5.82, 8.399], [4.822, 3.277, 6.687], [7.117, 3.914, 8.797], [9.257, 9.067, 9.848], [1.555, 5.878, 6.133], [9.397, 5.994, 10.112], [3.652, 4.265, 8.816], [3.831, 10.454, 5.256], [1.917, 5.953, 7.714], [3.85, 1.557, 8.466], [6.113, 4.17, 6.215], [2.592, 4.54, 11.872], [8.213, 6.744, 9.31], [9.127, 5.954, 11.72], [6.582, 8.651, 10.15], [1.891, 1.73, 6.109], [5.171, 9.845, 7.395], [1.708, 3.961, 10.637], [8.015, 0.734, 6.925], [0.844, 2.901, 6.613], [7.191, 0.422, 13.162], [9.223, 9.119, 5.758], [2.683, 10.059, 7.541], [0.941, 3.118, 8.227], [0.266, 8.489, 9.444], [7.886, 8.333, 9.234], [2.395, 0.167, 6.054], [4.208, 8.338, 11.667], [7.647, 0.052, 14.677], [8.362, 2.306, 6.746], [9.822, -0.509, 16.096], [4.749, 7.971, 5.337], [0.517, 7.113, 5.875], [4.431, 6.442, 5.722], [0.197, 6.913, 9.794], [0.293, 8.938, 7.874], [-0.125, 2.064, 10.51], [5.069, 9.499, 5.796], [2.0, 8.538, 17.188], [6.092, 1.418, 19.118], [8.779, 6.696, 18.049], [3.349, 8.445, 21.526], [4.466, 6.697, 21.815], [5.832, -0.306, 23.287], [4.733, 6.72, 19.635], [3.348, 4.95, 21.526], [4.464, -0.304, 21.812], [7.161, 3.213, 19.386], [4.896, 8.315, 17.454], [7.13, 8.439, 22.915], [3.349, 1.448, 21.524], [1.994, 6.686, 19.2], [8.6, 4.943, 21.526], [5.876, 1.44, 21.328], [8.274, -0.31, 23.337], [8.762, 3.509, 15.929], [8.791, -0.287, 18.065], [1.881, 8.444, 22.919], [0.906, 4.922, 19.299], [3.025, 3.198, 23.338], [4.666, 4.828, 17.714], [4.698, 3.117, 19.686], [8.274, 3.188, 23.336], [4.464, 3.198, 21.812], [8.279, 6.692, 23.343], [7.126, 1.439, 22.913], [4.998, 1.652, 15.028], [7.553, 8.524, 17.47], [7.561, 1.375, 17.569], [1.879, 1.446, 22.914], [1.023, 8.463, 19.304], [0.583, 3.196, 23.288], [8.601, 8.439, 21.526], [0.926, 1.448, 19.193], [2.019, -0.334, 19.339], [9.718, 6.691, 21.818], [9.714, 3.191, 21.813], [0.63, 8.434, 21.335], [7.129, 4.94, 22.915], [10.002, 1.557, 17.663], [6.043, 8.433, 19.161], [3.03, 6.698, 23.345], [8.649, 3.178, 18.052], [2.256, 1.583, 17.63], [4.761, -0.266, 19.494], [5.775, 3.543, 15.345], [5.877, 8.438, 21.331], [5.837, 6.692, 23.289], [3.421, 3.186, 18.102], [2.032, 3.208, 19.608], [5.833, 3.194, 23.287], [1.878, 4.946, 22.918], [10.0, -0.205, 19.677], [0.626, 1.44, 21.33], [6.335, 6.432, 15.466], [0.364, 8.329, 15.979], [5.877, 4.941, 21.33], [0.814, 2.665, 15.223], [0.627, 4.94, 21.333], [9.969, 3.154, 19.682], [10.389, 5.47, 13.864], [3.025, -0.303, 23.337], [8.598, 1.439, 21.523], [9.977, 6.614, 19.723], [0.587, 6.691, 23.294], [0.583, -0.304, 23.288], [7.258, -0.337, 19.416], [6.009, 5.016, 19.189], [7.23, 6.734, 19.361], [9.715, -0.31, 21.813], [9.42, 1.454, 15.338], [7.022, 4.79, 15.579], [4.846, 1.747, 17.399], [10.01, 8.41, 18.006], [9.635, 6.76, 16.122], [4.884, -0.233, 15.585], [6.162, 4.919, 12.002], [7.74, 4.858, 13.703], [2.04, 4.649, 17.473], [9.938, 4.894, 17.898], [4.156, 4.352, 11.755], [7.424, 4.987, 17.535], [6.34, 8.64, 15.637], [3.389, 6.61, 17.504], [0.682, 8.335, 13.955], [1.914, 6.431, 15.348], [2.199, 6.108, 12.179], [3.529, -0.26, 17.58], [1.317, 6.705, 13.665], [3.131, 1.701, 14.37], [0.38, 4.728, 15.93]]}, "run_times": ["melt and quench of 2 cells with the learned potential PET-MAD, 64 runs (165 atoms): 2,120 to 9,281 s each on 4 vCPUs (AMD EPYC, Intel Xeon).", "r²SCAN relaxation, 128 runs (165 atoms): 113 to 1,138 s each on 16 vCPUs (AMD EPYC, Intel Xeon).", "HSE06 single point, 4 runs (165 atoms): 720 to 931 s each on 16 vCPUs (Intel Xeon)."]}